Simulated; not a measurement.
{"formula": "Sc5Hf3N8", "space_group": "R-3m", "property": "surface energy and work function", "of": {"face": "(0 0 0 1)", "terminations": ["half a plane of Sc, with 4 N at 1.32 Å beneath it as cut", "half a plane of Sc, with 4 N at 1.32 Å beneath it as cut"]}, "method": {"name": "r²SCAN on a slab", "program": "dft", "known_error": "In our r²SCAN tests, work functions were 0.2 eV too low on average and up to 0.7 (37 faces of 16 crystals), and five elements' mean surface energies within 21% of measurement; compounds' are untested."}, "notes": ["The surface stress is rough: in our test on one face of a metal, it went from 0.8 to 1.9 N/m with the mesh and the thickness.", "The cut leaves half of one plane on each side, and a face that ends in a whole plane can have very different values.", "The cut breaks 34.1 Sc–N (2.25 to 2.27 Å), 31.3 Sc–Sc (3.19 Å) and 25.6 Sc–Hf (3.19 Å) bonds per nm², for the two new faces together.", "The slab's two sides end in the same planes, but their atoms may lie differently, so its energy and stress are their means, and any pair of numbers has one for each.", "The slab is bare and stoichiometric. A learned potential (PET-OMat) chose its cut and starting positions, from which r²SCAN relaxed it, with its middle held. A reconstruction may have been missed, and no other thickness was tried.", "The values leave out spin–orbit coupling."], "structure": {"cell": {"a": 6.371, "c": 15.608}, "sites": [["Sc", "3a", 0, 0, 0], ["Sc", "3b", 0, 0, 0.5], ["Sc", "9d", 0.5, 0, 0.5], ["Hf", "9e", 0.5, 0, 0], ["N", "6c", 0, 0, 0.2516], ["N", "18h", 0.1652, 0.8348, 0.5848]], "relaxed_in": "r²SCAN", "starting_structure": "a calculated one from the Alexandria database", "slab": {"atoms": 32, "thickness_A": 10.4, "surface_cell": {"a": 6.37, "b": 6.37, "gamma": 120.0}}}, "values": {"mean_surface_energy_J_per_m2": 3.01, "work_function_eV": [3.55, 3.63], "mean_tensile_surface_stress_averaged_over_directions_N_per_m": -0.2, "outer_atoms_move_out_from_slab_middle_A": [{"Sc": -0.22}, {"Sc": -0.2}]}, "ground_state": {"method": "r²SCAN", "program": "dft", "energy_above_hull_meV_per_atom": 0, "magnetic_order": "none"}, "run_times": {"this_property": ["The learned potential PET-OMat, first guess at the structure, which DFT may not use (16 atoms): 7 s on 4 vCPUs (Intel Xeon).", "The learned potential PET-OMat, screening and relaxations of candidate slabs, 3 runs (at most 112 atoms): from 30 s (1 face) to 81 s (13 faces) on 16 vCPUs, summing to 2.5 min.", "r²SCAN relaxation in a fixed cell (48 atoms, 36 k-points, cell with vacuum, 5 steps): 6 s on one H100 GPU.", "r²SCAN single point, 2 runs: 3.0 min (16 atoms, 1,215 k-points) and 4.6 min (48 atoms, 81 k-points, cell with vacuum) on 4 vCPUs (Intel Xeon 6975P-C).", "r²SCAN relaxation in a fixed cell, 2 runs (32 atoms, 36 k-points, cell with vacuum, 5 steps): 51 to 88 s each on 16 vCPUs (AMD EPYC).", "r²SCAN single point, 4 runs: from 28 s (16 atoms, 1,053 k-points) to 87 s (32 atoms, 81 k-points, cell with vacuum) on 16 vCPUs (AMD EPYC), summing to 3.6 min.", "Together these used 2.8 vCPU-hours and 6 s of an H100.", "These runs were for 3 cuts of its faces together."]}}